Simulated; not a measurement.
{"formula": "CsAlBP2O8(OH)", "space_group": "P2_1/c", "property": "spin–orbit splittings at the band edges", "method": {"name": "r²SCAN with spin–orbit coupling", "program": "dft", "known_error": "In our tests on 11 semiconductors with no atom heavier than tellurium, r²SCAN's split-off energies were typically 5% under the measured ones (in Carrier and Wei, arXiv:cond-mat/0403409), while its gaps are usually too narrow, and its spin splittings have had only one test against measurement (Sakano et al., arXiv:1205.3005)."}, "notes": ["The bands, and so the gap, were made self-consistent with spin–orbit coupling, with no atom moved.", "The crystal has an inversion, which with time reversal keeps every level twofold, so no band's spins are split.", "Coordinates of k are in the reciprocal axes of the conventional cell.", "The remaining notes are on the crystal's structure and ground state.", "The gap in r²SCAN is typically 20 to 30% too narrow, by our tests."], "values": {"r²SCAN_gap_without_the_coupling_eV": 6.04, "r²SCAN_gap_with_the_coupling_eV": 6.04, "valence_top_at": "zone-boundary point k = (0.5, 0.5, 0)", "conduction_bottom_at": "Γ", "valence_spin_splitting_meV": 0, "valence_spin_splitting_coefficient_α_eV_Å": 0, "conduction_spin_splitting_meV": 0, "conduction_spin_splitting_coefficient_α_eV_Å": 0}, "structure": {"cell": {"a": 9.284, "b": 8.726, "c": 9.499, "beta": 104.72}, "sites": [["Cs", "4e", 0.1946, 0.382, 0.0569], ["Al", "4e", 0.1969, 0.6537, 0.4288], ["H", "4e", 0.3938, 0.0504, 0.0027], ["B", "4e", 0.343, 0.0336, 0.2021], ["P", "4e", 0.0707, 0.5727, 0.7012], ["P", "4e", 0.411, 0.7275, 0.2193], ["O", "4e", 0.0744, 0.5116, 0.3079], ["O", "4e", 0.0763, 0.654, 0.561], ["O", "4e", 0.0956, 0.6809, 0.831], ["O", "4e", 0.1999, 0.05, 0.2366], ["O", "4e", 0.3101, 0.0242, 0.0405], ["O", "4e", 0.3368, 0.6328, 0.315], ["O", "4e", 0.3345, 0.7173, 0.059], ["O", "4e", 0.4248, 0.1731, 0.2559], ["O", "4e", 0.4281, 0.6016, 0.7697]], "relaxed_in": "r²SCAN", "starting_structure": "a measured one from the Crystallography Open Database"}, "ground_state": {"method": "r²SCAN", "program": "dft", "energy_above_hull_meV_per_atom": 0, "magnetic_order": "none"}, "notes_on_the_results": {"notes": ["Without the coupling, neither edge is a threefold level that lies clear of the other bands, so no split-off energy is given."]}, "run_times": {"this_property": ["r²SCAN+SOC single point with band energies (60 atoms, 18 k-points, with a search for the band edges over many further k-points): 56 s on 16 vCPUs (AMD EPYC)."]}}